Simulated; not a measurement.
{"formula": "SrAu3Al2", "space_group": "Pnma", "property": "Bader charges", "method": {"name": "r²SCAN, with Bader's analysis of the density", "program": "our DFT code", "known_error": "In our tests on over 100 crystals, our DFT code's and VASP's mean charges of an element differed by 0.01 e in the median, and by about 0.3 e at most, in perchlorates, where our DFT code's match a calculation with all the electrons."}, "notes": ["Sites are numbered by element in the order of the structure's list, and are given only where an element's atoms differ by 0.05 e or more.", "A Bader charge is not an oxidation state: in a salt it's usually smaller, and in an alloy it also counts how the atoms share the space.", "Our own script averages the atoms' charges, and gives any maximum of the density on a bond between two like atoms of a non-metal or metalloid to those atoms.", "Electrons between the atoms, as in an electride, count as an atom's unless the density has a maximum there.", "The values leave out spin–orbit coupling."], "structure": {"cell": {"a": 13.21, "b": 5.512, "c": 6.904}, "sites": [["Sr", "4c", 0.0896, 0.25, 0.1538], ["Au", "4c", 0.2838, 0.25, 0.846], ["Au", "4c", 0.3069, 0.25, 0.4417], ["Au", "4c", 0.493, 0.25, 0.9068], ["Al", "8d", 0.1515, 0.4999, 0.6412]], "relaxed_in": "r²SCAN", "starting_structure": "a calculated one from the Materials Project"}, "values": {"mean_charges_e": {"Sr": 1.47, "Au": -1.72, "Al": 1.84}, "charges_of_unlike_sites_e": {"Au1": -1.75, "Au2": -1.72, "Au3": -1.67}, "mean_basin_volumes_Å3": {"Sr": 20.0, "Au": 30.2, "Al": 7.5}}, "ground_state": {"method": "r²SCAN", "program": "our DFT code", "energy_above_hull_meV_per_atom": 0, "magnetic_order": "none"}, "run_times": {"this_property": ["Our DFT code, r²SCAN single point with Bader charges (24 atoms, 180 k-points): 35 s on 16 vCPUs (AMD EPYC)."]}}